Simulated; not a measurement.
{"formula": "Gd2Ta2O7Cl2", "space_group": "C2/m", "property": "Bader charges", "method": {"name": "r²SCAN, with Bader's analysis of the density", "program": "our DFT code", "known_error": "In our tests on over 100 crystals, our DFT code's and VASP's mean charges of an element differed by 0.01 e in the median, and by about 0.3 e at most, in perchlorates, where our DFT code's match a calculation with all the electrons."}, "notes": ["Sites are numbered by element in the order of the structure's list, and are given only where an element's atoms differ by 0.05 e or more.", "A Bader charge is not an oxidation state: in a salt it's usually smaller, and in an alloy it also counts how the atoms share the space.", "Our own script averages the atoms' charges, and gives any maximum of the density on a bond between two like atoms of a non-metal or metalloid to those atoms.", "The values leave out spin–orbit coupling.", "The remaining notes are on the crystal's structure and ground state.", "In a wide-gap oxide of Ti, V, Nb, Ta, Mo or W, the gap in r²SCAN is typically 0 to 15% below the measured edge of absorption, by our tests.", "r²SCAN can choose the wrong magnetic order, or give one to a crystal that really has none."], "structure": {"cell": {"a": 15.288, "b": 3.891, "c": 6.842, "beta": 113.97}, "sites": [["Gd", "4i", 0.3056, 0, 0.3374], ["Ta", "4i", 0.0349, 0, 0.3007], ["O", "2a", 0, 0, 0], ["O", "4i", 0.0822, 0, 0.6559], ["O", "4i", 0.1773, 0, 0.4357], ["O", "4i", 0.4516, 0, 0.6565], ["Cl", "4i", 0.3205, 0, 0.9345]], "relaxed_in": "r²SCAN", "starting_structure": "a calculated one from the Open Quantum Materials Database"}, "values": {"mean_charges_e": {"Gd": 2.19, "Ta": 3.03, "O": -1.28, "Cl": -0.74}, "charges_of_unlike_sites_e": {"O1": -1.21, "O2": -1.29, "O3": -1.31, "O4": -1.28}, "mean_basin_volumes_Å3": {"Gd": 14.3, "Ta": 9.3, "O": 12.8, "Cl": 24.6}}, "ground_state": {"method": "r²SCAN", "program": "our DFT code", "energy_above_hull_meV_per_atom": 0, "magnetic_order": "antiferromagnetic"}, "run_times": {"this_property": ["Our DFT code, r²SCAN single point with Bader charges (26 atoms, 120 k-points, spin-polarised): 40 s on 16 vCPUs (AMD EPYC)."]}}